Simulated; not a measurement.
{"material": "amorphous Ge₂₉Se₇₁", "family": "infrared chalcogenide glasses", "design": {"base": "Se", "second": "Ge", "second_percent": 29, "third": null, "third_percent": 0, "fourth": null, "fourth_percent": 0}, "nominal_atomic_percent": {"Ge": 29.0, "Se": 71.0}, "method": "One cell of this glass, which learned potentials quenched from the melt and DFT then relaxed. One cell's values scatter about the glass's. The melts were cooled under a load, which was chosen to bring six trial glasses near their measured densities. So fast a quench leaves more disorder than a real glass has, and the composition may really crystallise or unmix. VASP then calculated the cells in r²SCAN+rVV10 at one k-point, without spin. A cell counts as relaxed if no force is over 0.15 eV/Å. A learned potential proposes how the ions follow a strain or a field, and directions in which it slides are pinned. That can leave one cell's modulus a fifth too high. The moduli are Voigt's averages, an upper bound. Neighbours are counted within 0.4 Å of the sum of their covalent radii but not across four-membered rings, and their means are over the atoms. The mean bond length averages each kind of bond's median. The formation energy is from the elements' crystals and molecules, whose runs had their own cutoff and k-meshes, with no correction. The electrons' responses are plain r²SCAN's. The spectrum is of independent electrons on a finer mesh, with the empty bands raised by HSE06's shift. Tauc's line is fitted where α is 100,000 to 400,000 per cm. The index is at 1550 nm, from that spectrum alone. The index leaves out the defects' absorption, below the Tauc gap or under 0.25 eV in r²SCAN. A nearly gapless cell's index can be a fifth from the others'.", "check_against_measurements": {"summary": "Against measurements on chalcogenide films and glasses, this method's mean error, and its root-mean-square error in a change, were: density 3% low and 4% (32 cases, and 1 with no value); Young's modulus 14% low and 20% (32 cases); index 7% high and 11% (18 cases); dielectric constant κ 4% high and 24% (8 cases, and 2 with no value); Tauc gap 22% low and 29% (27 cases). Over amorphous materials of all sorts, they were 1% high and 2% for 50 bond lengths, and 1% high and 13% for 53 coordination numbers. Between like materials the Tauc gap did no better than predicting no change. There were too few cases to judge dielectric constant κ. No formation energy or thermal conductivity was compared.", "properties": {"density": {"bar": "met", "least_change_taken_as_resolved": "10%"}, "Young's modulus": {"bar": "missed, with an error in a change of 20%, against a bar of 13% and 44% for predicting no change", "least_change_taken_as_resolved": "22%"}, "refractive index": {"bar": "missed, with an error in a change of 11%, against a bar of 3.5% and 22% for predicting no change", "least_change_taken_as_resolved": "13%"}, "mean bond length": {"bar": "missed, with an error in a change of 2.7% among films, against a bar of 2% and 22% for predicting no change", "least_change_taken_as_resolved": "4%"}, "mean coordination number": {"bar": "missed, with an error in a change of 13% (15% among films), against a bar of 10% and 69% for predicting no change", "least_change_taken_as_resolved": "17%"}}, "failed": {"Tauc gap, between like materials": "an error in a change of 29%, against a bar of 9% and 24% for predicting no change"}}, "atoms_in_the_cell": {"Ge": 29, "Se": 71}, "density_g_per_cm3": 4.05, "youngs_modulus_gpa": 13.488, "mean_coordination": 2.58, "mean_bond_length_angstrom": 2.376, "formation_energy_ev_per_atom": -0.181, "static_dielectric_constant": 7.077, "refractive_index": 2.36, "tauc_gap_ev": 1.465, "bulk_modulus_gpa": 10.691, "shear_modulus_gpa": 5.229, "electronic_dielectric_constant": 5.532, "hse06_gap_between_levels_at_gamma_ev": 2.109, "failures": [], "structure_from_the_learned_potential": {"cubic_cell_side_angstrom": 14.6, "positions_angstrom": {"Ge": [[0.118, 0.057, 8.184], [3.232, 9.069, 10.591], [4.967, 14.562, 4.307], [9.497, 7.479, 1.163], [1.974, 13.426, 2.539], [4.866, 1.92, 12.128], [12.861, 5.008, 13.532], [8.755, 7.582, 7.188], [3.201, 5.616, 6.0], [1.792, 5.714, 14.537], [11.644, 4.797, 10.778], [10.917, 13.534, 0.361], [2.591, 0.526, 10.538], [5.676, 7.959, 5.006], [8.586, 11.356, 13.213], [9.573, 1.166, 6.035], [1.05, 3.202, 6.564], [11.435, 9.952, 7.2], [4.291, 11.084, 3.895], [11.746, 10.071, 0.152], [1.289, 4.417, 3.18], [7.614, 7.957, 14.177], [8.671, 6.676, 3.91], [0.481, 8.645, 9.25], [6.176, 9.597, 11.35], [11.891, 12.964, 7.019], [14.322, 12.558, 0.064], [5.378, 4.911, 13.566], [9.283, 3.992, 8.066]], "Se": [[2.405, 14.072, 8.421], [5.12, 9.069, 2.985], [7.812, 5.863, 8.486], [0.968, 5.543, 6.773], [0.05, 2.795, 4.407], [6.153, 12.205, 6.773], [14.229, 13.599, 2.212], [3.301, 2.389, 7.002], [10.819, 11.51, 5.493], [12.345, 4.155, 1.103], [12.929, 8.305, 6.262], [7.828, 2.44, 7.044], [2.602, 0.283, 4.286], [5.041, 2.701, 14.388], [10.934, 11.601, 1.76], [1.945, 12.493, 13.843], [12.39, 11.429, 8.776], [13.266, 3.422, 11.833], [3.667, 7.896, 6.243], [9.98, 3.214, 10.197], [10.568, 10.161, 12.689], [14.318, 2.393, 8.333], [10.977, 6.144, 12.615], [1.436, 10.579, 10.244], [7.298, 9.188, 6.205], [14.52, 6.69, 13.473], [3.297, 5.691, 12.711], [2.337, 7.271, 1.658], [5.995, 6.515, 0.631], [11.804, 7.88, 1.034], [5.638, 14.469, 6.612], [12.4, 6.2, 8.955], [10.956, 2.803, 4.982], [0.438, 0.594, 11.547], [6.819, 4.752, 11.635], [7.438, 11.584, 11.159], [4.228, 9.58, 12.698], [4.429, 4.359, 7.574], [4.424, 14.213, 11.761], [12.928, 8.163, 10.161], [3.541, 4.581, 3.887], [0.48, 6.664, 2.949], [14.086, 10.215, 14.51], [2.112, 11.124, 3.015], [13.163, 1.955, 1.12], [8.83, 13.64, 13.833], [8.675, 8.811, 2.957], [7.992, 1.218, 2.804], [0.366, 9.23, 6.918], [1.546, 3.564, 0.962], [9.756, 9.125, 8.637], [11.188, 0.811, 1.833], [12.638, 13.574, 13.345], [13.944, 13.779, 6.127], [10.453, 0.014, 7.916], [2.147, 7.077, 9.882], [5.866, 2.004, 3.519], [10.265, 6.629, 5.654], [4.09, 11.232, 6.278], [2.954, 14.178, 0.514], [6.562, 5.825, 4.585], [11.457, 3.657, 7.088], [8.763, 14.271, 4.379], [7.621, 7.738, 11.821], [7.133, 10.253, 0.159], [9.404, 5.314, 2.151], [5.747, 12.734, 3.019], [13.722, 13.814, 10.174], [5.198, 9.229, 9.249], [3.06, 2.827, 10.885], [7.002, 2.405, 11.294]]}}, "structure_relaxed_by_dft": {"cubic_cell_side_angstrom": 14.679, "positions_angstrom": {"Ge": [[0.187, 0.012, 8.265], [3.255, 9.103, 10.619], [4.99, 14.637, 4.273], [9.515, 7.585, 1.14], [2.017, 13.481, 2.475], [4.864, 2.02, 12.174], [12.881, 5.018, 13.69], [8.79, 7.633, 7.211], [3.223, 5.636, 6.058], [1.787, 5.707, 14.673], [11.684, 4.82, 10.899], [10.94, 13.61, 0.4], [2.616, 0.529, 10.641], [5.691, 8.012, 5.065], [8.591, 11.447, 13.306], [9.696, 1.151, 6.066], [1.066, 3.192, 6.628], [11.519, 9.971, 7.226], [4.313, 11.139, 3.896], [11.786, 10.168, 0.121], [1.313, 4.404, 3.235], [7.639, 8.042, 14.247], [8.686, 6.775, 3.906], [0.504, 8.64, 9.283], [6.202, 9.68, 11.413], [12.046, 13.016, 7.05], [14.366, 12.679, 0.037], [5.414, 4.989, 13.642], [9.377, 4.04, 8.049]], "Se": [[2.481, 14.124, 8.534], [5.103, 9.088, 3.03], [7.881, 5.897, 8.51], [0.98, 5.537, 6.842], [0.064, 2.785, 4.471], [6.123, 12.285, 6.772], [14.337, 13.684, 2.197], [3.339, 2.391, 6.93], [10.936, 11.572, 5.528], [12.435, 4.162, 1.198], [12.99, 8.282, 6.318], [7.946, 2.422, 7.094], [2.627, 0.3, 4.207], [5.122, 2.772, 14.45], [10.949, 11.651, 1.765], [1.906, 12.551, 13.861], [12.506, 11.443, 8.793], [13.211, 3.376, 12.029], [3.69, 7.921, 6.327], [10.055, 3.258, 10.198], [10.572, 10.258, 12.757], [14.427, 2.354, 8.407], [11.052, 6.227, 12.707], [1.455, 10.607, 10.232], [7.326, 9.254, 6.247], [14.581, 6.66, 13.61], [3.292, 5.722, 12.842], [2.301, 7.277, 1.72], [6.019, 6.617, 0.63], [11.827, 7.972, 0.989], [5.597, 14.548, 6.593], [12.488, 6.175, 9.067], [11.002, 2.816, 4.948], [0.439, 0.602, 11.604], [6.746, 4.9, 11.627], [7.45, 11.682, 11.245], [4.238, 9.621, 12.741], [4.449, 4.34, 7.606], [4.497, 14.366, 11.865], [13.037, 8.174, 10.22], [3.566, 4.626, 3.934], [0.453, 6.635, 3.006], [14.13, 10.331, 14.568], [2.168, 11.167, 2.931], [13.216, 1.951, 1.211], [8.836, 13.72, 13.965], [8.679, 8.918, 2.949], [8.052, 1.144, 2.84], [0.365, 9.181, 6.946], [1.572, 3.547, 1.008], [9.829, 9.155, 8.664], [11.262, 0.769, 1.926], [12.626, 13.69, 13.43], [14.152, 13.761, 6.199], [10.677, 0.052, 7.941], [2.186, 7.086, 9.926], [5.949, 1.995, 3.528], [10.299, 6.725, 5.64], [4.069, 11.277, 6.274], [2.985, 14.203, 0.427], [6.604, 5.887, 4.636], [11.535, 3.752, 7.008], [8.811, 14.304, 4.464], [7.666, 7.834, 11.887], [7.132, 10.327, 0.159], [9.449, 5.416, 2.147], [5.805, 12.781, 3.045], [13.881, 13.812, 10.26], [5.246, 9.286, 9.296], [2.988, 2.854, 10.97], [6.951, 2.56, 11.248]]}}, "run_times": ["melt and quench on a learned NEP in LAMMPS, and an anneal on PET-MAD-S 1.6, 6 runs (100 atoms): 1,033 to 1,195 s each on 4 vCPUs (AMD EPYC).", "r²SCAN+rVV10 relaxation in VASP, 6 runs (100 atoms): 370 to 1,486 s each on 16 vCPUs (AMD EPYC, Intel Xeon).", "r²SCAN response to a field in VASP, 4 runs (100 atoms): 935 to 3,420 s each on 16 vCPUs (AMD EPYC, Intel Xeon).", "r²SCAN+rVV10 force constants in VASP, 4 runs (100 atoms): 425 to 513 s each on 16 vCPUs (AMD EPYC, Intel Xeon).", "r²SCAN+rVV10 elastic constants in VASP, 6 runs (100 atoms): 825 to 1,074 s each on 16 vCPUs (AMD EPYC, Intel Xeon).", "HSE06 levels in VASP, 4 runs (100 atoms): 151 to 190 s each on 16 vCPUs (Intel Xeon).", "r²SCAN optical spectrum in VASP, 4 runs (100 atoms): 423 to 475 s each on 16 vCPUs (Intel Xeon)."]}